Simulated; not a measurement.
{"material": "amorphous SiO₂/largely crystalline HfO₂ with an oxide layer of 50% P and 50% Y", "family": "dipole layers between amorphous silica and largely crystalline hafnia", "design": {"dopant": "P", "codopant": "Y", "share": 50}, "added_cations_1e14_per_cm2": {"P": 3.63, "Y": 3.63}, "method": "Learned potentials made this structure. NEP89 quenched the two films, and PET-MAD relaxed them, and then, with every mass set to 25 u, melted the middle of the stack at 5000 K, held it at 3200 K for 4.5 ps, cooled it to 1400 K in 9 ps and then to 100 K, and relaxed it. r²SCAN at 500 eV (PAW, Γ point, dipole correction) then relaxed it for up to 12 steps, towards 0.12 eV/Å. Atoms tagged 0 stayed where the potentials put them, and those tagged 2 moved as one body. A threshold shift is the vacuum step of a blank, which is the same stack with a layer of HfO₂, less this stack's. In trials with P alone, no chain of bonds joined the silica to the hafnia in 3 of 16 cells. The shift of such a cell is that of two separate faces with the oxide between them, and not of a bonded gate stack.", "check_against_measurements": "This method missed its check: for six elements, differences between mean shifts were 0.32 V off, where 0.25 was allowed and predicting no change gives 0.44. That supports a large change's direction, and not its size. The other quantities are unchecked. No measured shift was compared for P. Measured with Y alone, in other stacks: −0.14 V for 0.1 nm of its oxide, and −0.22 V for 0.7 nm (Zheng et al., IEEE Transactions on Electron Devices, 2022).", "limits": "There is no silicon channel, gate metal or fixed charge, and the layer was put at the interface by hand. The potentials have no explicit long-range electrostatics. PET-MAD's energies favour large dipoles more than r²SCAN's do, so it probably exaggerates differences between layers. The slab's free faces can set its gap.", "note": "This is one small glass. Its step scatters by about 0.8 V from glass to glass, so only the mean of many is a prediction. A state's shares are as the DFT code divides it among the atoms, and another division would give other shares.", "caution": "Some of these results are doubtful; see the notes after them.", "zero_of_the_shifts": "The blank only adds HfO₂ to HfO₂, which should shift nothing, yet its vacuum step lies 0.26 ± 0.05 V from that of the stack with no layer, for an unknown cause. So the zero of these shifts is unsure by about that much, and those from the blank were mostly more negative than the measured ones.", "threshold_shift_of_all_cells_V": {"mean": -0.352, "standard_error": 0.103, "cells": 126, "mean_from_the_stack_with_no_layer": -0.091}, "r2SCAN": {"vacuum_step_hafnia_less_silica_eV": -1.027, "slab_gap_eV": 4.298, "highest_filled_state_shares": {"O": 0.95, "Si": 0.0, "Hf": 0.04, "Y": 0.0, "P": 0.0}, "lowest_empty_state_shares": {"O": 0.4, "Si": 0.0, "Hf": 0.59, "Y": 0.01, "P": 0.0}, "threshold_shift_V": -0.268, "largest_force_left_eV_per_angstrom": 0.119, "dopants": {"P": {"effective_coordination_number": 3.96, "oxygen_bond_angstrom": 1.539, "share_of_its_oxygens_on_Si": 0.06, "share_of_its_oxygens_on_Hf": 0.69}, "Y": {"effective_coordination_number": 4.97, "oxygen_bond_angstrom": 2.237, "share_of_its_oxygens_on_Si": 0.39, "share_of_its_oxygens_on_Hf": 0.5}}, "Si_O_Si_bridges": 43, "oxygens_on_one_Si": 10, "O_O_bonds": 0}, "structure_from_the_learned_potentials": {"cell_angstrom": [10.5, 10.5, 30.0], "elements": "O O Si O O O O Si O O O Si O O O Si O Si Si O O O O O O O Si O Si Si O O O Si O O Si O Si O Si O O O O Si O O Si O Si O O O O Si O O Si O O Si Si O O Si Si O Si Si O O O O Hf O O O O O O O O O Hf Hf O Hf Hf O O Hf O Hf O O O Hf O Hf Hf O O O O O O Hf Hf O O O Hf Hf O O Hf O Hf O O Hf O O O Hf O O O O Hf Hf O Hf O O O Hf O O O O Hf Hf O O O Y O O O P O P O O O O O O Y O O P Y O P Y", "tags": "100010011000011001001011001001101010111110011001111100111000010011110011221211122212221211122112112121212221221112121211222212211112221121112121111111111111111111111111", "positions_angstrom": [[6.451, 9.196, 9.975], [10.329, 9.98, 5.574], [3.38, 1.358, 6.277], [6.757, 5.049, 8.47], [0.759, 9.107, 10.012], [6.169, 8.656, 5.773], [4.841, 9.188, 7.956], [3.465, 7.896, 11.483], [3.527, 5.091, 13.468], [3.032, 5.545, 5.348], [8.821, 7.913, 5.649], [7.364, 7.682, 6.317], [7.902, 3.769, 6.502], [8.509, 6.091, 12.669], [4.52, 2.937, 12.243], [0.332, 0.782, 6.392], [10.494, 8.426, 7.682], [4.835, 2.004, 8.749], [10.331, 9.633, 8.771], [9.469, 2.91, 8.498], [8.976, 4.986, 10.197], [4.723, 3.605, 9.098], [6.811, 3.337, 10.742], [4.882, 0.777, 9.794], [10.488, 4.592, 6.793], [1.016, 7.548, 5.383], [10.013, 3.805, 9.796], [3.54, 8.05, 6.011], [9.413, 3.357, 6.937], [4.907, 5.911, 13.282], [10.247, 3.643, 13.899], [0.295, 0.471, 7.995], [10.244, 2.98, 11.152], [10.304, 8.426, 6.052], [4.483, 7.332, 12.568], [1.853, 0.997, 5.956], [1.205, 7.767, 10.804], [5.868, 5.134, 12.249], [3.326, 3.48, 13.21], [8.066, 4.779, 15.699], [0.386, 2.775, 12.653], [9.912, 2.078, 6.07], [6.963, 6.157, 6.013], [6.44, 2.256, 8.334], [0.859, 4.574, 9.266], [3.625, 4.202, 6.114], [1.872, 6.428, 7.514], [2.001, 8.438, 12.165], [7.739, 8.508, 9.35], [4.01, 9.089, 10.597], [6.352, 3.676, 9.24], [0.358, 1.181, 12.882], [3.558, 1.579, 7.884], [3.666, 2.724, 5.425], [6.86, 2.827, 13.383], [5.018, 9.701, 9.503], [3.402, 2.821, 14.686], [4.324, 0.111, 5.81], [2.386, 6.914, 6.03], [5.187, 4.408, 6.482], [7.48, 7.823, 7.916], [8.998, 6.269, 11.178], [4.714, 9.126, 6.354], [2.556, 3.998, 7.338], [2.591, 6.973, 10.428], [10.328, 1.329, 16.509], [6.069, 3.506, 12.189], [1.933, 3.246, 12.476], [6.7, 4.818, 6.859], [1.29, 4.928, 7.75], [10.325, 0.054, 15.389], [8.814, 9.723, 9.252], [6.382, 5.762, 24.587], [1.132, 8.516, 22.827], [3.42, 2.746, 16.63], [1.124, 5.788, 22.635], [2.982, 9.574, 21.104], [0.82, 8.192, 17.016], [0.326, 2.262, 20.145], [4.636, 8.518, 22.815], [4.634, 0.542, 22.63], [6.382, 0.512, 24.583], [6.891, 7.303, 16.591], [2.88, 5.763, 24.581], [9.885, 9.636, 23.124], [8.13, 1.799, 24.22], [3.399, 7.025, 19.868], [8.131, 7.048, 24.217], [1.454, 0.375, 20.524], [4.607, 3.329, 18.901], [1.634, 6.352, 18.295], [4.632, 1.8, 24.214], [4.631, 3.266, 22.824], [4.41, 2.53, 20.789], [6.317, 4.203, 21.004], [9.882, 8.2, 24.652], [6.385, 7.041, 20.284], [9.896, 3.943, 15.853], [6.38, 8.203, 24.639], [4.83, 8.249, 20.629], [4.632, 7.052, 24.208], [6.12, 1.582, 20.138], [6.38, 2.953, 24.648], [6.345, 9.652, 21.087], [1.128, 3.263, 22.824], [9.879, 5.758, 24.587], [8.138, 8.512, 22.827], [7.532, 5.486, 20.291], [9.877, 4.382, 23.117], [9.878, 2.951, 24.645], [9.424, 4.35, 20.522], [9.98, 3.703, 18.141], [7.808, 0.398, 20.508], [2.878, 4.384, 23.117], [9.847, 10.068, 20.653], [2.885, 8.202, 24.638], [2.826, 8.211, 18.279], [9.885, 0.51, 24.596], [6.094, 5.507, 16.737], [10.328, 0.577, 17.904], [2.879, 2.952, 24.644], [2.885, 9.635, 23.113], [8.137, 0.537, 22.639], [4.633, 5.788, 22.632], [5.501, 3.349, 16.509], [1.13, 1.799, 24.216], [2.886, 0.511, 24.581], [0.959, 2.385, 16.138], [7.926, 9.628, 18.992], [3.588, 8.774, 16.426], [9.875, 9.256, 18.581], [6.382, 4.384, 23.118], [8.128, 3.259, 22.824], [1.129, 7.05, 24.216], [3.165, 4.195, 20.916], [7.127, 4.754, 18.423], [8.129, 5.787, 22.635], [3.258, 5.046, 19.066], [6.673, 1.101, 17.395], [2.946, 1.519, 20.106], [1.127, 0.541, 22.635], [1.429, 9.373, 19.121], [6.388, 9.635, 23.113], [6.519, 2.711, 18.472], [2.874, 10.241, 14.526], [4.45, 5.968, 17.68], [4.662, 9.04, 18.79], [6.393, 9.326, 17.358], [8.191, 7.427, 10.42], [7.836, 10.316, 14.745], [8.937, 2.12, 16.112], [9.05, 9.605, 15.275], [8.776, 9.113, 16.688], [9.763, 3.158, 19.544], [9.565, 8.524, 14.315], [0.049, 6.806, 11.252], [5.218, 10.414, 15.49], [8.423, 2.274, 19.495], [3.259, 0.726, 16.833], [0.0, 5.892, 16.347], [1.024, 9.893, 13.566], [5.739, 6.1, 14.649], [9.728, 7.096, 18.52], [0.366, 6.794, 17.518], [6.804, 1.787, 15.23], [2.389, 3.984, 17.651], [3.73, 10.171, 15.779], [8.023, 6.634, 14.606]]}, "structure_after_r2SCAN": {"cell_angstrom": [10.5, 10.5, 30.0], "elements": "O O Si O O O O Si O O O Si O O O Si O Si Si O O O O O O O Si O Si Si O O O Si O O Si O Si O Si O O O O Si O O Si O Si O O O O Si O O Si O O Si Si O O Si Si O Si Si O O O O Hf O O O O O O O O O Hf Hf O Hf Hf O O Hf O Hf O O O Hf O Hf Hf O O O O O O Hf Hf O O O Hf Hf O O Hf O Hf O O Hf O O O Hf O O O O Hf Hf O Hf O O O Hf O O O O Hf Hf O O O Y O O O P O P O O O O O O Y O O P Y O P Y", "tags": "100010011000011001001011001001101010111110011001111100111000010011110011221211122212221211122112112121212221221112121211222212211112221121112121111111111111111111111111", "positions_angstrom": [[6.444, 9.184, 9.977], [10.329, 9.98, 5.574], [3.38, 1.358, 6.277], [6.757, 5.049, 8.47], [0.786, 9.109, 9.998], [6.169, 8.656, 5.773], [4.841, 9.188, 7.956], [3.508, 7.857, 11.391], [3.679, 5.077, 13.389], [3.032, 5.545, 5.348], [8.821, 7.913, 5.649], [7.364, 7.682, 6.317], [7.902, 3.769, 6.502], [8.597, 6.054, 12.631], [4.63, 2.905, 12.18], [0.332, 0.782, 6.392], [10.494, 8.426, 7.682], [4.833, 2.01, 8.737], [10.331, 9.633, 8.771], [9.469, 2.91, 8.498], [8.961, 4.984, 10.135], [4.723, 3.605, 9.098], [6.888, 3.244, 10.655], [4.918, 0.792, 9.783], [10.488, 4.592, 6.793], [1.016, 7.548, 5.383], [10.014, 3.815, 9.774], [3.54, 8.05, 6.011], [9.413, 3.357, 6.937], [5.049, 5.898, 13.137], [10.381, 3.632, 13.833], [0.295, 0.471, 7.995], [10.279, 3.012, 11.125], [10.304, 8.426, 6.052], [4.58, 7.303, 12.422], [1.853, 0.997, 5.956], [1.248, 7.724, 10.718], [5.953, 5.116, 12.059], [3.43, 3.479, 13.117], [8.167, 4.725, 15.614], [0.503, 2.796, 12.574], [9.912, 2.078, 6.07], [6.963, 6.157, 6.013], [6.414, 2.261, 8.258], [0.866, 4.577, 9.257], [3.625, 4.202, 6.114], [1.872, 6.428, 7.514], [2.046, 8.328, 12.105], [7.737, 8.502, 9.355], [3.986, 9.122, 10.564], [6.361, 3.656, 9.201], [0.501, 1.202, 12.767], [3.558, 1.579, 7.884], [3.666, 2.724, 5.425], [6.986, 2.878, 13.302], [5.026, 9.714, 9.494], [3.468, 2.792, 14.579], [4.324, 0.111, 5.81], [2.386, 6.914, 6.03], [5.187, 4.408, 6.482], [7.48, 7.823, 7.916], [9.02, 6.253, 11.129], [4.714, 9.126, 6.354], [2.556, 3.998, 7.338], [2.644, 6.96, 10.304], [10.381, 1.271, 16.359], [6.169, 3.489, 12.096], [2.036, 3.298, 12.359], [6.7, 4.818, 6.859], [1.29, 4.928, 7.75], [10.414, 0.023, 15.227], [8.817, 9.715, 9.262], [6.395, 5.698, 24.371], [1.145, 8.452, 22.611], [3.504, 2.699, 16.522], [1.137, 5.724, 22.419], [2.994, 9.499, 20.889], [0.906, 8.2, 16.736], [0.364, 2.2, 19.958], [4.649, 8.454, 22.599], [4.648, 0.479, 22.414], [6.396, 0.448, 24.367], [6.983, 7.231, 16.487], [2.893, 5.7, 24.365], [9.898, 9.572, 22.908], [8.144, 1.735, 24.004], [3.41, 6.982, 19.642], [8.144, 6.984, 24.001], [1.478, 0.306, 20.312], [4.606, 3.219, 18.661], [1.725, 6.341, 17.987], [4.645, 1.737, 23.998], [4.644, 3.203, 22.608], [4.432, 2.456, 20.58], [6.326, 4.124, 20.789], [9.895, 8.137, 24.436], [6.398, 6.956, 20.116], [9.993, 3.898, 15.773], [6.393, 8.139, 24.423], [4.845, 8.178, 20.439], [4.645, 6.989, 23.992], [6.153, 1.52, 19.941], [6.393, 2.889, 24.432], [6.368, 9.579, 20.874], [1.141, 3.2, 22.608], [9.892, 5.695, 24.371], [8.151, 8.449, 22.611], [7.555, 5.412, 20.111], [9.89, 4.319, 22.901], [9.892, 2.887, 24.429], [9.468, 4.286, 20.374], [10.029, 3.688, 17.995], [7.825, 0.323, 20.292], [2.892, 4.32, 22.901], [9.866, 9.989, 20.447], [2.898, 8.139, 24.422], [2.879, 8.196, 18.056], [9.898, 0.446, 24.38], [6.184, 5.428, 16.546], [10.33, 0.515, 17.751], [2.893, 2.888, 24.428], [2.898, 9.571, 22.897], [8.151, 0.473, 22.423], [4.646, 5.724, 22.416], [5.599, 3.282, 16.331], [1.143, 1.735, 24.0], [2.9, 0.447, 24.365], [1.042, 2.303, 16.053], [7.955, 9.534, 18.789], [3.718, 8.721, 16.215], [9.896, 9.191, 18.388], [6.395, 4.32, 22.902], [8.142, 3.196, 22.608], [1.142, 6.986, 24.0], [3.206, 4.133, 20.699], [7.176, 4.67, 18.252], [8.142, 5.723, 22.419], [3.298, 5.014, 18.852], [6.757, 1.02, 17.226], [2.976, 1.443, 19.895], [1.141, 0.477, 22.419], [1.459, 9.317, 18.906], [6.402, 9.572, 22.897], [6.563, 2.646, 18.278], [2.998, 10.211, 14.33], [4.549, 5.874, 17.509], [4.7, 8.989, 18.613], [6.422, 9.246, 17.18], [8.183, 7.419, 10.421], [7.966, 10.32, 14.462], [9.005, 2.073, 15.959], [9.139, 9.593, 15.043], [8.813, 9.064, 16.433], [9.799, 3.105, 19.383], [9.694, 8.524, 14.096], [0.082, 6.761, 11.11], [5.345, 10.348, 15.275], [8.466, 2.226, 19.316], [3.404, 0.656, 16.65], [0.065, 5.913, 16.058], [1.128, 9.896, 13.405], [5.92, 6.082, 14.478], [9.826, 7.059, 18.243], [0.461, 6.807, 17.228], [6.884, 1.711, 15.059], [2.418, 3.973, 17.435], [3.858, 10.123, 15.573], [8.243, 6.623, 14.59]]}, "notes_on_the_results": {"known_limit": "The melt's height was fixed by an assumed volume for each oxide, mostly near its crystal's, so the added thickness largely repeats that input, and says little about which volumes suit a glass. Also, the blank's own HfO₂ opens about two Si–O–Si bridges a cell, and leaves about four more oxygens on one Si, so a gain in bridges against the blank needn't mean that a layer makes any. "}, "run_times": ["melt and quench of 2 cells with the learned potential PET-MAD, 64 runs (168 atoms): 2,067 to 4,628 s each on 4 vCPUs (AMD EPYC, Intel Xeon).", "r²SCAN relaxation, 128 runs (168 atoms): 126 to 1,154 s each on 16 vCPUs (AMD EPYC, Intel Xeon).", "HSE06 single point, 4 runs (168 atoms): 426 to 1,003 s each on 16 vCPUs (AMD EPYC, Intel Xeon)."]}